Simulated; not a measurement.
{"formula": "Na2SrI2Br2", "space_group": "C2/m", "property": "orbital make-up of the electronic states", "method": {"name": "r²SCAN+rVV10, with Löwdin's projections of the states", "program": "our DFT code", "known_error": "In our tests on 61 crystals, our DFT code and VASP agreed within 0.05 eV on a centre and 1 point on a share nine times in ten, but another choice of orbitals often changes a share by 10 to 60% of itself, and typically moves a centre by 0.1 eV, or by 0.3 for an early metal's d and 0.7 for a metal's p."}, "notes": ["Our DFT code projects the states on free atoms' orbitals, made orthogonal by Löwdin's method, and our own script averages over energy, so counts and shares are approximate.", "A shell's centre is the mean energy of the middle 80% of its filled states, over all its element's atoms, and its marks are the means around their 10% and 90% points. Its count includes its share of the bonds, so a formally empty shell has one too.", "Energies are from the valence-band top, and states are counted down to −17 eV. A shell may have gaps between its marks, so its centre is a mean and needn't be a level. Weight in a distant band can pull a mark far out, and the centre too.", "The shares of the highest filled and the lowest empty state are means over any states that are degenerate with them. Those within 0.3 eV can differ, since a flatter band nearby can outweigh that state.", "The empty d shell of Sr is projected on for the shares, and not for the counts.", "The d shell of Sr is wide enough to take in part of the neighbours' states, so its weight in the filled states can be too high.", "These states are calculated without spin–orbit coupling, which would split Br 4p and I 5p.", "The remaining notes are on the crystal's structure and ground state.", "The gap of a halide in r²SCAN+rVV10 is typically 25 to 35% too narrow, by our tests.", "With spin–orbit coupling a gap in r²SCAN+rVV10 is usually too narrow, so it needn't be nearer the real one than the gap without."], "caution": "Some of these results are doubtful; see the notes after them.", "values": {"filled_shells": {"I 5p": {"electrons_per_atom": 5.7, "centre_eV": -1.03, "lower_mark_eV": -2.0, "upper_mark_eV": -0.3}, "Br 4p": {"electrons_per_atom": 5.8, "centre_eV": -2.39, "lower_mark_eV": -3.0, "upper_mark_eV": -1.6}}, "shares_within_0.3_eV_of_the_valence_band_top_percent": {"I 5p": 96, "Br 4p": 2, "Sr 4d": 1, "the rest": 1}, "shares_within_0.3_eV_of_the_conduction_band_bottom_percent": {"Sr 4d": 39, "Br 4p": 2, "I 5p": 1, "the rest": 58}, "shares_of_the_highest_filled_state_percent": {"I 5p": 97, "Br 4p": 2, "the rest": 1}, "shares_of_the_lowest_empty_state_percent": {"Sr 4d": 4, "the rest": 96}}, "structure": {"cell": {"a": 15.817, "b": 4.437, "c": 7.489, "beta": 112.27}, "sites": [["Na", "4i", 0.2699, 0, 0.277], ["Sr", "2a", 0, 0, 0], ["I", "4i", 0.1191, 0, 0.4555], ["Br", "4i", 0.3641, 0, 0.005]], "relaxed_in": "r²SCAN+rVV10", "starting_structure": "a calculated one from the Alexandria database"}, "ground_state": {"method": "r²SCAN+rVV10", "program": "our DFT code", "energy_above_hull_meV_per_atom": 75, "magnetic_order": "none"}, "notes_on_the_results": {"notes": ["The rest of the states lies in shells that aren't named, such as most elements' outer s, or in no orbital, as between the atoms. At the conduction-band bottom it is so large that the named shells are a poor description. Most metals' empty p shells aren't projected on, so their neighbours' counts and shares take in part of that weight.", "The remaining notes are on the crystal's structure and ground state.", "The crystal's relaxation moved far from the starting structure.", "The crystal's relaxation began in space group P-1 with 7 atoms in the primitive cell, and ended within 0.03 Å of the higher symmetry of space group C2/m."]}, "run_times": {"this_property": ["Our DFT code, r²SCAN+rVV10 single point with density of states, 2 runs (7 atoms, 96 k-points, 832-point k-mesh for the density of states): 44 to 49 s each on 16 vCPUs (Intel Xeon).", "Of these, the runs added for the analysis of the shells (methods run: r²SCAN+rVV10) used 13 vCPU-minutes.", "Of these, the runs added for the analysis of the band edges (methods run: r²SCAN+rVV10) used 12 vCPU-minutes.", "A calculation may also rest on runs that weren't added for it."]}}